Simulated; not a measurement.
{"material": "amorphous SiO₂/largely crystalline HfO₂ with an oxide layer of 75% Tb and 25% Pr", "family": "dipole layers between amorphous silica and largely crystalline hafnia", "design": {"dopant": "Pr", "codopant": "Tb", "share": 75}, "added_cations_1e14_per_cm2": {"Pr": 1.81, "Tb": 5.44}, "method": "Learned potentials made this structure. NEP89 quenched the two films, and PET-MAD relaxed them, and then, with every mass set to 25 u, melted the middle of the stack at 5000 K, held it at 3200 K for 4.5 ps, cooled it to 1400 K in 9 ps and then to 100 K, and relaxed it. r²SCAN in our DFT code at 500 eV (PAW, Γ point, dipole correction) then relaxed it for up to 12 steps, towards 0.12 eV/Å. Atoms tagged 0 stayed where the potentials put them, and those tagged 2 moved as one body. The undoped stacks' and crystalline oxides' values were calculated beforehand in our DFT code, with the same PAW files. A threshold shift is the vacuum step of a blank, which is the same stack with a layer of HfO₂, less this stack's. The learned potential is poor for open 4f shells, so it melted La in place of Pr, and only the DFT relaxation tells the two apart. There Pr is trivalent, with its 4f electrons held in the core, so their levels are left out of the gap. The learned potential is poor for open 4f shells, so it melted Y in place of Tb, and only the DFT relaxation tells the two apart. There Tb is trivalent, with its 4f electrons held in the core, so their levels are left out of the gap.", "check_against_measurements": "This method missed its check: for six elements, differences between mean shifts were 0.32 V off, where 0.25 was allowed and predicting no change gives 0.44. That supports a large change's direction, and not its size. The other quantities are unchecked. No measured shift was compared for Pr. No measured shift was compared for Tb.", "limits": "There is no silicon channel, gate metal or fixed charge, and the layer was put at the interface by hand. The potentials have no explicit long-range electrostatics. PET-MAD's energies favour large dipoles more than r²SCAN's do, so it probably exaggerates differences between layers. The slab's free faces can set its gap. The melt's height is fixed by an assumed volume for each oxide, which the added thickness mostly repeats.", "note": "This is one small glass. Its step scatters from glass to glass by 0.6 to 1.2 V, depending on the layer, so only the mean of many is a prediction. A state's shares are as our DFT code divides it among the atoms, and another division would give other shares.", "caution": "Some of these results are doubtful; see the notes after them.", "zero_of_the_shifts": "The blank only adds HfO₂ to HfO₂, which should shift nothing, yet its vacuum step lies 0.26 ± 0.05 V from that of the stack with no layer, for an unknown cause. So the zero of these shifts is unsure by about that much, and those from the blank were mostly more negative than the measured ones.", "threshold_shift_of_all_cells_V": {"mean": -0.464, "standard_error": 0.074, "cells": 128, "mean_from_the_stack_with_no_layer": -0.199}, "r2SCAN": {"vacuum_step_hafnia_less_silica_eV": -1.804, "slab_gap_eV": 3.63, "highest_filled_state_shares": {"Si": 0.01, "O": 0.94, "Hf": 0.0, "Tb": 0.03, "Pr": 0.02}, "lowest_empty_state_shares": {"Si": 0.0, "O": 0.39, "Hf": 0.6, "Tb": 0.01, "Pr": 0.0}, "threshold_shift_V": -0.128, "largest_force_left_eV_per_angstrom": 0.083, "dopants": {"Pr": {"effective_coordination_number": 5.05, "oxygen_bond_angstrom": 2.423, "share_of_its_oxygens_on_Si": 0.55, "share_of_its_oxygens_on_Hf": 0.36}, "Tb": {"effective_coordination_number": 6.05, "oxygen_bond_angstrom": 2.305, "share_of_its_oxygens_on_Si": 0.52, "share_of_its_oxygens_on_Hf": 0.68}}, "Si_O_Si_bridges": 39, "oxygens_on_one_Si": 18, "O_O_bonds": 0}, "structure_from_the_learned_potentials": {"cell_angstrom": [10.5, 10.5, 29.0], "elements": "Si O O O O Si Si O O O Si O Si O O Si Si O Si Si O O O O O O O Si O O Si O O O O O O O Si O Si Si O O Si O Si O O O O Si O O O O Si O O O Si O O Si O O Si O O Si Si Si O Hf Hf O O O O O O O O Hf O Hf O O O O O Hf O Hf O Hf O O O O O Hf Hf O O Hf Hf O O O O O Hf Hf O O O O Hf Hf O O O O Hf Hf O O O O Hf Hf O O Hf Hf O Hf Hf O O O Hf O Tb O O O Tb O O Pr Tb O O Tb O Tb O O Tb O Pr O", "tags": "00000101101101110010101010110010110000110110010101101101111000011010010022122212111111222121212112212111221211122211112212211211122222211221221111111111111111111111", "positions_angstrom": [[2.89, 8.423, 5.74], [7.888, 6.806, 6.088], [8.286, 2.009, 7.066], [9.665, 8.575, 5.592], [4.387, 8.602, 5.164], [9.66, 3.083, 14.593], [6.776, 9.222, 8.621], [4.198, 3.271, 9.94], [8.837, 2.133, 15.676], [8.072, 8.752, 7.757], [10.14, 1.467, 11.796], [0.218, 6.321, 10.206], [1.938, 3.24, 6.807], [9.244, 4.671, 14.572], [5.618, 4.536, 17.706], [9.508, 5.383, 9.74], [1.843, 8.073, 8.281], [3.144, 2.26, 6.327], [10.062, 8.865, 12.331], [1.388, 6.0, 6.282], [7.186, 0.075, 9.357], [4.971, 0.527, 5.575], [7.099, 0.01, 12.054], [1.742, 9.541, 5.382], [10.061, 3.846, 9.7], [8.966, 5.626, 8.276], [8.263, 5.885, 10.659], [6.926, 5.31, 16.982], [0.643, 9.047, 7.74], [0.4, 2.81, 6.503], [0.632, 2.69, 9.304], [2.182, 4.626, 6.044], [4.088, 0.137, 11.634], [5.541, 0.645, 16.344], [7.006, 9.18, 5.33], [5.868, 2.868, 6.019], [1.496, 6.551, 7.813], [10.315, 5.756, 5.984], [2.636, 0.408, 14.912], [9.067, 8.394, 11.131], [8.16, 8.385, 6.163], [7.354, 0.884, 10.76], [6.458, 5.696, 15.522], [10.125, 0.452, 6.112], [8.85, 5.644, 6.653], [9.872, 2.371, 13.114], [0.329, 9.528, 6.202], [2.137, 8.015, 9.866], [4.987, 1.571, 8.078], [3.878, 9.861, 14.71], [0.974, 7.984, 12.203], [9.874, 1.693, 7.084], [0.985, 2.049, 10.836], [8.862, 1.531, 10.839], [2.157, 7.042, 5.304], [7.011, 7.322, 12.393], [7.736, 7.419, 10.968], [2.282, 5.797, 11.585], [2.611, 1.566, 13.748], [5.635, 9.435, 7.494], [4.702, 1.822, 6.486], [6.578, 3.609, 8.38], [3.113, 8.473, 7.357], [1.437, 7.02, 10.96], [10.481, 10.438, 12.211], [1.97, 3.516, 8.392], [3.189, 5.564, 12.925], [10.328, 1.296, 8.569], [8.047, 4.34, 6.189], [5.486, 2.685, 9.223], [7.188, 3.207, 6.911], [5.518, 9.542, 5.881], [3.442, 2.252, 22.008], [10.441, 0.781, 23.401], [1.876, 7.696, 18.33], [6.937, 2.251, 22.012], [5.186, 4.739, 23.778], [5.192, 7.18, 23.829], [5.221, 8.961, 20.217], [5.193, 9.988, 23.774], [4.457, 3.384, 15.72], [9.513, 8.482, 13.798], [8.666, 8.846, 20.093], [3.545, 10.139, 19.674], [3.59, 3.975, 12.939], [10.266, 4.772, 19.768], [10.438, 4.779, 21.821], [10.436, 7.502, 22.016], [10.446, 10.03, 21.817], [10.463, 0.983, 17.584], [1.694, 9.985, 23.772], [6.866, 10.17, 19.612], [3.438, 4.78, 21.822], [3.445, 4.422, 19.691], [10.439, 2.254, 22.015], [5.156, 2.247, 17.376], [10.452, 8.89, 18.092], [3.439, 7.5, 22.018], [8.687, 4.739, 23.776], [8.804, 3.423, 20.094], [6.943, 7.498, 22.009], [1.621, 2.291, 17.796], [8.76, 7.484, 18.498], [0.009, 3.566, 18.047], [1.693, 1.927, 23.824], [3.442, 0.781, 23.399], [2.699, 3.332, 14.835], [8.685, 7.183, 23.836], [2.642, 1.418, 16.234], [5.173, 3.716, 20.28], [8.658, 0.791, 19.316], [3.445, 10.025, 21.817], [6.94, 6.032, 23.405], [8.688, 3.369, 22.303], [5.144, 0.728, 19.078], [3.27, 9.131, 18.004], [4.353, 7.611, 16.004], [1.608, 7.137, 16.413], [6.938, 0.783, 23.403], [8.689, 8.619, 22.3], [1.614, 3.784, 20.154], [1.687, 4.735, 23.777], [8.693, 9.992, 23.768], [6.985, 6.528, 18.079], [5.604, 9.182, 16.373], [1.688, 8.616, 22.3], [2.199, 4.224, 16.792], [1.774, 0.87, 19.387], [3.225, 6.147, 18.704], [5.187, 1.932, 23.831], [5.188, 3.371, 22.303], [5.192, 8.617, 22.302], [1.683, 7.177, 23.83], [6.94, 10.028, 21.82], [10.434, 6.031, 23.406], [8.834, 2.357, 17.766], [1.685, 8.788, 20.136], [1.69, 3.369, 22.301], [3.436, 6.03, 23.408], [3.496, 2.778, 18.492], [8.687, 1.932, 23.83], [6.94, 4.776, 21.821], [10.451, 10.307, 19.521], [0.24, 6.299, 18.498], [7.024, 4.612, 19.609], [2.392, 5.492, 14.415], [9.105, 7.268, 16.374], [1.358, 9.894, 14.99], [7.921, 6.859, 14.377], [3.991, 6.955, 13.104], [6.93, 2.425, 18.201], [9.651, 9.637, 15.875], [0.201, 5.325, 16.349], [8.716, 6.069, 19.94], [6.687, 8.078, 9.846], [4.013, 5.567, 16.527], [7.136, 9.184, 17.87], [3.438, 2.075, 11.564], [6.295, 2.092, 10.528], [8.29, 4.478, 17.323], [2.623, 7.948, 14.684], [6.851, 8.78, 14.961], [5.349, 9.213, 12.672], [0.658, 3.164, 15.236]]}, "structure_after_r2SCAN": {"cell_angstrom": [10.5, 10.5, 29.0], "elements": "Si O O O O Si Si O O O Si O Si O O Si Si O Si Si O O O O O O O Si O O Si O O O O O O O Si O Si Si O O Si O Si O O O O Si O O O O Si O O O Si O O Si O O Si O O Si Si Si O Hf Hf O O O O O O O O Hf O Hf O O O O O Hf O Hf O Hf O O O O O Hf Hf O O Hf Hf O O O O O Hf Hf O O O O Hf Hf O O O O Hf Hf O O O O Hf Hf O O Hf Hf O Hf Hf O O O Hf O Tb O O O Tb O O Pr Tb O O Tb O Tb O O Tb O Pr O", "tags": "00000101101101110010101010110010110000110110010101101101111000011010010022122212111111222121212112212111221211122211112212211211122222211221221111111111111111111111", "positions_angstrom": [[2.89, 8.423, 5.74], [7.888, 6.806, 6.088], [8.286, 2.009, 7.066], [9.665, 8.575, 5.592], [4.387, 8.602, 5.164], [9.595, 3.232, 14.45], [6.776, 9.222, 8.621], [4.196, 3.362, 9.863], [8.782, 2.287, 15.54], [8.072, 8.752, 7.757], [10.099, 1.535, 11.716], [0.175, 6.387, 10.179], [1.938, 3.24, 6.807], [9.154, 4.816, 14.411], [5.534, 4.696, 17.573], [9.492, 5.405, 9.742], [1.843, 8.073, 8.281], [3.144, 2.26, 6.327], [10.01, 8.941, 12.258], [1.388, 6.0, 6.282], [7.171, 0.072, 9.365], [4.971, 0.527, 5.575], [7.138, 0.064, 12.065], [1.742, 9.541, 5.382], [10.073, 3.879, 9.704], [8.966, 5.626, 8.276], [8.247, 5.906, 10.668], [6.831, 5.472, 16.845], [0.643, 9.047, 7.74], [0.4, 2.81, 6.503], [0.624, 2.714, 9.276], [2.182, 4.626, 6.044], [4.101, 0.202, 11.547], [5.471, 0.786, 16.21], [7.006, 9.18, 5.33], [5.868, 2.868, 6.019], [1.496, 6.551, 7.813], [10.315, 5.756, 5.984], [2.522, 0.551, 14.779], [9.025, 8.434, 11.072], [8.16, 8.385, 6.163], [7.328, 0.916, 10.744], [6.336, 5.852, 15.394], [10.125, 0.452, 6.112], [8.85, 5.644, 6.653], [9.817, 2.477, 13.003], [0.329, 9.528, 6.202], [2.138, 8.051, 9.861], [4.987, 1.571, 8.078], [3.77, 10.021, 14.553], [0.931, 8.056, 12.163], [9.874, 1.693, 7.084], [0.968, 2.077, 10.8], [8.819, 1.6, 10.766], [2.157, 7.042, 5.304], [6.945, 7.403, 12.331], [7.703, 7.443, 10.924], [2.228, 5.841, 11.54], [2.494, 1.707, 13.618], [5.635, 9.435, 7.494], [4.702, 1.822, 6.486], [6.578, 3.609, 8.38], [3.113, 8.473, 7.357], [1.397, 7.07, 10.929], [10.43, 10.506, 12.135], [1.97, 3.516, 8.392], [3.226, 5.668, 12.816], [10.328, 1.296, 8.569], [8.047, 4.34, 6.189], [5.473, 2.707, 9.203], [7.188, 3.207, 6.911], [5.518, 9.542, 5.881], [3.396, 2.449, 21.835], [10.395, 0.979, 23.228], [1.826, 7.873, 18.146], [6.891, 2.449, 21.84], [5.14, 4.936, 23.605], [5.146, 7.377, 23.656], [5.182, 9.142, 20.046], [5.147, 10.186, 23.601], [4.404, 3.504, 15.587], [9.467, 8.569, 13.722], [8.63, 9.035, 19.935], [3.498, 10.302, 19.504], [3.623, 4.084, 12.846], [10.224, 4.958, 19.6], [10.392, 4.977, 21.648], [10.39, 7.7, 21.843], [10.4, 10.228, 21.644], [10.396, 1.158, 17.446], [1.648, 10.183, 23.599], [6.825, 10.375, 19.454], [3.393, 4.977, 21.65], [3.402, 4.595, 19.506], [10.393, 2.451, 21.842], [5.1, 2.401, 17.234], [10.398, 9.063, 17.914], [3.393, 7.698, 21.846], [8.641, 4.936, 23.604], [8.765, 3.607, 19.923], [6.898, 7.696, 21.837], [1.565, 2.463, 17.642], [8.698, 7.663, 18.344], [-0.053, 3.754, 17.883], [1.647, 2.125, 23.652], [3.396, 0.979, 23.226], [2.661, 3.473, 14.7], [8.639, 7.381, 23.663], [2.555, 1.556, 16.098], [5.114, 3.886, 20.119], [8.612, 0.98, 19.183], [3.399, 10.223, 21.645], [6.894, 6.23, 23.232], [8.642, 3.566, 22.13], [5.087, 0.898, 18.923], [3.251, 9.293, 17.829], [4.283, 7.798, 15.805], [1.584, 7.265, 16.246], [6.892, 0.981, 23.231], [8.643, 8.816, 22.128], [1.569, 3.979, 19.983], [1.641, 4.933, 23.604], [8.647, 10.189, 23.596], [6.903, 6.708, 17.92], [5.532, 9.328, 16.278], [1.643, 8.814, 22.128], [2.144, 4.357, 16.654], [1.727, 1.033, 19.231], [3.164, 6.331, 18.535], [5.141, 2.129, 23.658], [5.142, 3.568, 22.13], [5.146, 8.814, 22.129], [1.637, 7.375, 23.658], [6.894, 10.226, 21.647], [10.389, 6.229, 23.234], [8.783, 2.537, 17.633], [1.642, 8.96, 19.959], [1.644, 3.567, 22.128], [3.39, 6.228, 23.235], [3.439, 2.932, 18.346], [8.641, 2.129, 23.657], [6.894, 4.974, 21.649], [10.404, 10.479, 19.352], [0.205, 6.483, 18.348], [6.969, 4.79, 19.443], [2.436, 5.627, 14.311], [9.047, 7.428, 16.247], [1.239, 10.05, 14.877], [7.889, 6.928, 14.275], [3.978, 7.091, 12.938], [6.875, 2.582, 18.058], [9.524, 9.8, 15.736], [0.151, 5.473, 16.204], [8.668, 6.254, 19.77], [6.657, 8.061, 9.801], [3.942, 5.748, 16.357], [7.12, 9.36, 17.726], [3.42, 2.129, 11.472], [6.24, 2.1, 10.524], [8.206, 4.654, 17.171], [2.521, 8.102, 14.479], [6.798, 8.93, 14.879], [5.363, 9.295, 12.672], [0.594, 3.362, 15.079]]}, "notes_on_the_results": {"known_limit": "Where our DFT code holds a lanthanide's 4f shell in the core, it uses pslibrary's PAW files with an added f projector. That projector was set by agreement with VASP, so a repeat in VASP isn't wholly independent. "}, "run_times": ["melt and quench of 2 cells with the learned potential PET-MAD, 64 runs (164 atoms): 2,642 to 5,636 s each on 4 vCPUs (AMD EPYC, Intel Xeon).", "r²SCAN relaxation in our DFT code, 128 runs (164 atoms): 145 to 1,518 s each on 16 vCPUs (AMD EPYC, Intel Xeon).", "HSE06 single point in our DFT code, 4 runs (164 atoms): 459 to 726 s each on 16 vCPUs (AMD EPYC)."]}